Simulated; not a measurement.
{"formula": "Y7NiS5", "space_group": "Cmcm", "property": "band gap", "method": {"name": "HSE06, without phonons or spin–orbit coupling", "program": "dft", "known_error": "In our tests HSE06 closed several narrow gaps, of up to 0.3 eV, and an optical one of 0.75 eV. A zero can also be false where the real crystal has a lower symmetry."}, "notes": ["The calculation keeps the crystal's symmetry, so it could miss a gap that needs orbitals or charges to order, or atoms to pair."], "structure": {"cell": {"a": 3.839, "b": 12.854, "c": 23.487}, "sites": [["Y", "4c", 0, 0.4591, 0.25], ["Y", "8f", 0, 0.0893, 0.6115], ["Y", "8f", 0, 0.194, 0.1791], ["Y", "8f", 0, 0.3618, 0.5369], ["Ni", "4c", 0, 0.8019, 0.25], ["S", "4a", 0, 0, 0], ["S", "8f", 0, 0.2761, 0.071], ["S", "8f", 0, 0.4488, 0.6418]], "relaxed_in": "r²SCAN", "starting_structure": "a calculated one from the Alexandria database"}, "values": {"band_gap_eV": 0.0}, "ground_state": {"method": "r²SCAN", "program": "dft", "energy_above_hull_meV_per_atom": 11, "band_gap_eV": 0.0, "magnetic_order": "none"}, "run_times": {"this_property": ["HSE06 single point with band energies (26 atoms, 20 k-points, bands at 12 k-points): 58 s on 32 vCPUs (Intel Xeon).", "HSE06 single point (26 atoms, 20 k-points): 36 s on 32 vCPUs (Intel Xeon).", "Together these used 50 vCPU-minutes."]}}